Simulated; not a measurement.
{"fragment": "Ni(cyclo[C(CHCH3)CHCHCHCH])(EtCp)", "formula": "NiC14H17", "abbreviations": {"EtCp": "ethylcyclopentadienyl, C7H9"}, "face": "Ni₂Al₃(10-11)", "about": "Part of a network of reactions for the thermal atomic layer deposition of Ni2Al3 on itself. The slab was cut from the crystal at rev-vdW-DF2's lattice (a = 4.023, c = 4.895 Å), and is 8.5 Å thick, with its lowest 56% of atoms held and Al outermost. In rev-vdW-DF2 it had the lowest surface energy of 27 endings of 9 low-index faces that aren't polar, each in its smallest cell, at chemical potentials midway between those of the film's equilibria with its two neighbouring solids. In rev-vdW-DF2's tests of this slab with Cl, CO and an adatom, a finer k-mesh than the energies' moved an energy of adsorption by up to 0.01 eV (0.9%), a wider cell (where the site was the same) by 0.01 eV (0.9%), and more held layers by 0.04 eV (2.9%), where the percentages are of those energies' mean size.", "method": "Plane-wave PAW DFT. rev-vdW-DF2 made the structures and vibrations, from starts that learned potentials proposed, and r²SCAN+rVV10, optB88-vdW and RPBE are single points on those structures. optB88-vdW is close kin to rev-vdW-DF2, so their agreement shows little, and RPBE has no dispersion, so it binds large fragments too weakly. A star marks what is adsorbed. Each fragment is alone in its cell on a clean face, where a film that grows is crowded and rough. Energies are electronic, with no zero-point energy unless they say so. The slab is Al96Ni48, with its lowest 80 atoms held, in a cell of 1.93 nm² by 27.5 Å, with a dipole correction. Its k-mesh is 2×2 shifted for structures and 3×3 for energies, which are extrapolated from a Gaussian smearing of 0.2 eV. Each energy had a search for lower electronic states. rev-vdW-DF2's also tested for a magnet, and the other methods have spin only where it found one. Free molecules and solids were relaxed in rev-vdW-DF2 too, in cells and meshes of their own, and each method has one cutoff for them and the slab. Atoms count as bonded within 1.22 times the sum of their covalent radii plus 0.1 Å, and hollows of different stacking aren't told apart. Wavenumbers are with the slab held still, so by the reduced mass the stretch of a bond to one of its atoms is too low, by up to about half where that atom is much the lighter.", "search": "The learned potential PET-MAD relaxed 112 starts, which were made by docking it at random sites. It then tried 96 changes to the lowest. Another learned potential relaxed 144 more starts. DFT relaxed 4 of the proposed structures.", "known_errors": ["Against 9 binding energies of H, O and small molecules on Ru, Rh and Ir, derived from measurements, the mean absolute error was 0.33 eV (29% of the mean size) in rev-vdW-DF2, 0.49 (43%) in r²SCAN+rVV10, 0.33 (29%) in optB88-vdW and 0.29 (25%) in RPBE. In rev-vdW-DF2, all of them were too strong. RPBE's error is mostly that of NH₃ and two alkanes, which it binds too weakly or not at all. In rev-vdW-DF2, 7 differences between them of over 0.2 eV (0.61 on average) were 25% off, and 100% had the right sign. So rev-vdW-DF2 missed our pass mark (0.2 eV and 25%, with differences under 50% off and 85% right in sign). Trends between faces are barely tested. No measured case had a halogen, a precursor or a large ligand, or was on Mo or a compound.", "In all 26 whole reactions that were checked against tabulated enthalpies (of metal halides, carbonyls and RuO₄), all four methods put the way from the gaseous precursor to the film too far uphill, by a mean 1.6 to 1.9 eV a molecule (47% to 57% of the mean size). Their spread doesn't show this error, and how it's shared among the steps is unknown.", "A random 75 early fragments were searched again, about three times as hard and from another seed. In rev-vdW-DF2 that found a state over 0.1 eV lower (3% of a mean formation energy) in 6 of them, by at most 0.8 eV. The larger ones among them had had about 50 to 65 starts on PET-MAD, where later ones have 112."], "first_starts_that_became_something_else_on_PET-MAD": {"Ni(EtCp)* + cyclo[C(CHCH3)CHCHCHCH]*": 7, "Ni(cyclo[C(CHCH3)CHCHCHCH])* + (EtCp)*": 2, "Ni(cyclo[C(CHCH3)CCHCHCH])(EtCp)* + H*": 2}, "formation_energy_eV": {"reaction": "Ni(solid) + 14 CH4(g) → Ni(cyclo[C(CHCH3)CHCHCHCH])(EtCp)* + 19.5 H2(g)", "rev-vdW-DF2": 10.88, "r²SCAN+rVV10": 12.67, "optB88-vdW": 10.65, "RPBE": 14.86, "range": "4.21 eV, 34% of their mean size (2.02 eV without RPBE)", "signs": "agree"}, "in_rev-vdW-DF2": {"bonded": "Ni to 4 Al; C to 1 Al (×4)", "bonds_to_the_slab_Å": {"Ni1–Al(s)": [2.31, 2.4, 2.41, 2.42], "C14–Al(s)": [2.52], "C16–Al(s)": [2.24], "C22–Al(s)": [2.12], "C31–Al(s)": [2.25]}, "own_bonds_Å": {"C2–C6": 1.53, "C6–C9": 1.5, "C9–C10": 1.39, "Ni1–C12": 2.35, "C10–C12": 1.43, "C12–C14": 1.41, "C9–C16": 1.45, "C14–C16": 1.45, "C18–C22": 1.53, "C22–C24": 1.47, "Ni1–C25": 2.13, "C24–C25": 1.44, "C25–C27": 1.45, "C27–C29": 1.39, "C24–C31": 1.46, "C29–C31": 1.45}, "bader_charge_e": -3.57, "bader_charges_e": {"Ni1": -1.51, "C2": 0.03, "C6": 0.05, "C9": -0.05, "C10": -0.06, "C12": -0.14, "C14": -0.23, "C16": -0.42, "C18": 0.02, "C22": -0.49, "C24": -0.1, "C25": -0.18, "C27": -0.08, "C29": -0.07, "C31": -0.44}, "work_function_eV": {"clean": 3.88, "with_it": 3.63}, "largest_move_of_a_slab_atom_Å": 0.4, "poses_and_their_eV_above_it_on_the_structures_mesh": [["Ni to 4 Al; C to 1 Al (×4)", 0.0], ["Ni to 4 Al; C to 1 Al (×4)", 0.07]], "structure_Å": "Ni1 0.00 0.00 1.44; C2 -6.18 -1.13 3.88; H3 -6.69 -0.35 3.29; H4 -6.91 -1.92 4.09; H5 -5.86 -0.68 4.83; C6 -4.98 -1.69 3.11; H7 -5.37 -2.12 2.16; H8 -4.53 -2.54 3.65; C9 -3.91 -0.67 2.83; C10 -2.55 -0.83 3.06; H11 -2.07 -1.75 3.39; C12 -1.88 0.41 2.79; H13 -0.88 0.70 3.14; C14 -2.86 1.35 2.37; H15 -2.72 2.43 2.34; C16 -4.14 0.68 2.35; H17 -5.06 1.23 2.59; C18 1.08 -3.75 3.04; H19 1.10 -3.49 4.12; H20 1.08 -4.85 2.96; H21 0.11 -3.39 2.64; C22 2.26 -3.14 2.28; H23 3.20 -3.63 2.57; C24 2.40 -1.68 2.43; C25 1.36 -0.79 2.88; H26 0.49 -1.18 3.42; C27 1.96 0.50 3.13; H28 1.45 1.37 3.56; C29 3.30 0.44 2.80; H30 4.02 1.25 2.91; C31 3.61 -0.88 2.30; H32 4.58 -1.35 2.50; Al(s) -1.14 -1.51 -0.05; Al(s) 0.95 1.65 -0.02; Al(s) -1.71 1.12 0.14; Al(s) 1.48 -0.98 -0.04; Al(s) -4.63 0.64 0.17; Al(s) 2.19 -3.76 0.26; Al(s) 4.32 -0.60 0.18"}, "doubts": ["Some of these results are doubtful; see the notes after them."], "notes_on_the_results": {"doubts": ["In DFT 1 of its 4 starts didn't stay whole, and the lowest of those became Ni(cyclo[C(CHCH3)CHCHCHCH])* + (EtCp)*, so this minimum may be a high and short-lived one, whose energy is no guide to how strongly the face binds it."]}, "run_times": ["a search for a fragment's poses with the learned potential PET-MAD (176 atoms): 2,436 s on 16 vCPUs (Intel Xeon).", "relaxations with a learned potential, and not DFT (176 atoms): 41 s on one shared H100.", "rev-vdW-DF2 relaxation of a slab, 5 runs (144 to 176 atoms): 128 to 1,825 s each on 16 vCPUs (AMD EPYC, Intel Xeon).", "rev-vdW-DF2 single point on a slab, with a search for lower electronic states, 2 runs (144 atoms): 99 to 707 s each on 16 vCPUs (AMD EPYC, Intel Xeon).", "r²SCAN+rVV10 single point on a slab, with a search for lower electronic states, 2 runs (144 to 176 atoms): 371 to 380 s each on 16 vCPUs (AMD EPYC, Intel Xeon).", "optB88-vdW single point on a slab, with a search for lower electronic states, 2 runs (144 to 176 atoms): 102 to 185 s each on 16 vCPUs (AMD EPYC).", "RPBE single point on a slab, with a search for lower electronic states, 2 runs (144 to 176 atoms): 76 to 151 s each on 16 vCPUs (AMD EPYC, Intel Xeon).", "a run of the DFT code that needed more memory (176 atoms): 506 s on 16 vCPUs (Intel Xeon).", "rev-vdW-DF2 single point on a slab, with a search for lower electronic states (176 atoms): 263 s on 32 vCPUs (AMD EPYC).", "rev-vdW-DF2 force constants of an adsorbate by finite differences in the DFT code, 6 runs (176 atoms): 1,237 to 2,788 s each on 16 vCPUs (AMD EPYC, Intel Xeon)."]}